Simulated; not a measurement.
{"formula": "TaNb3Ru4", "space_group": "P4/mmm", "property": "electric field gradients and quadrupole couplings", "method": {"name": "r²SCAN", "program": "dft", "known_error": "In our tests on 74 crystals, 83 quadrupole couplings of various elements lay typically 10% from the measured ones, and within 25% four times in five, though small ones can be far off."}, "notes": ["Spin–orbit coupling is left out, which can move the gradients at and beside Ta. In our tests it moved some heavy elements' by next to nothing, and Bi's in Bi₂Se₃ by over half."], "caution": "Some of these results are doubtful; see the notes after them.", "values": {"sites": null}, "structure": {"cell": {"a": 3.047, "c": 13.658}, "sites": [["Ta", "1a", 0, 0, 0], ["Nb", "1b", 0, 0, 0.5], ["Nb", "2g", 0, 0, 0.25], ["Ru", "2h", 0.5, 0.5, 0.1151], ["Ru", "2h", 0.5, 0.5, 0.3842]], "relaxed_in": "r²SCAN", "starting_structure": "a calculated one from the Alexandria database"}, "ground_state": {"method": "r²SCAN", "program": "dft", "energy_above_hull_meV_per_atom": 61, "magnetic_order": "none"}, "notes_on_the_results": {"notes": ["The gradients are for atoms at rest. Vzz is the tensor's principal value of largest size, in 10²¹ V/m², and η its asymmetry. C_Q is the size of eQVzz/h, for ⁹³Nb, which has spin 9/2 and Q = −320 mb (Stone, IAEA, INDC(NDS)-0833, 2021). A site's number counts its element's sites in the structure's order. None is given as a value, since a gradient at Nb didn't settle.", "At Nb1, Vzz = +0.97 along c and η = 0, so ⁹³Nb has C_Q = 7.53 MHz and its highest NQR line at 1.25 MHz.", "The gradient at Nb2 didn't settle, since its Vzz of about −0.12 changes by 0.04 on a coarser mesh of k-points.", "By Löwdin's projections, Nb1's d orbitals hold 4.12 electrons, and dxy + dx²−y² − (dxz + dyz)/2 − dz² is +0.05, with z along the axis of Vzz. These counts move charge from anions to cations, so they compare only between sites with like neighbours, and to about 0.03 electron. A positive imbalance makes Vzz more positive, but uneven p orbitals, which aren't counted, often outweigh it.", "Vzz at other sites: Ta +3.40, Ru1 +0.75, Ru2 +0.99. Vzz at Ru is unsure, since it changes much with the k-points.", "At another element's site that isn't called unsure, a coarser mesh of k-points may change the gradient by up to a quarter, or by 0.04 × 10²¹ V/m² where it is small."]}, "run_times": {"this_property": ["r²SCAN single point with electric field gradients (8 atoms, 3,136 k-points): 19 s on 16 vCPUs (AMD EPYC).", "r²SCAN single point with electric field gradients (8 atoms, 1,452 k-points): 24 s on 4 vCPUs (AMD EPYC).", "r²SCAN single point (8 atoms, 676 k-points): 22 s on 4 vCPUs (Intel Xeon).", "Together these used 8.1 vCPU-minutes."]}}